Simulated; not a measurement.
{"formula": "Sc2Ti3Sn4", "space_group": "P2_1/c", "property": "relaxed structure and formation energy", "method": {"name": "r²SCAN", "program": "dft", "known_error": "On alloys and other crystals with few anions or none in our tests, it missed measured formation enthalpies by 0.05 eV per atom and volumes by 1.5% on average. Its competing phases and elements may have used any of our builds. Put on one zero, their energies agreed within 0.13 meV per atom in nine of ten, but about one magnetic run in fifty ended in another state."}, "notes": ["A learned potential took the relaxation's first steps, and DFT finished it. No distortion of lower symmetry was looked for, except any that an order of spins or orbitals brings, so the crystal may be unstable against one.", "The values with spin–orbit coupling rest on a further run, with no atom moved and the spins started along c. All the others leave it out.", "The hull is built from a list of measured and predicted phases of these elements, in the same method. Most of those were relaxed by a learned potential and then loosely by DFT, which in a few left the potential's cell as it was.", "In our tests the cohesive energies of 22 transition metals missed by 0.4 eV per atom on average, and a compound carries its elements' errors in proportion.", "The states at the Fermi level are averaged over about 0.1 eV.", "A label such as Ti1 counts that element's sites, in the structure's order.", "The formation energy is relative to hcp Sc (ferromagnetic in r²SCAN, unlike the real metal; the moments lower that metal by about 40 meV per Sc atom), ω-Ti (lower in r²SCAN than its usual form) and grey Sn.", "Our list of phases has no other structure of this formula, so none was compared.", "r²SCAN puts grey tin, the reference for Sn, about 0.1 eV per atom too far below white tin, the metal (against the real difference in Mehl et al., arXiv:2010.07168). So a metal's formation energy can be about 0.1 eV too high for each Sn atom, as our fit to measured intermetallics also finds, with a wide scatter. That changes its energy above the hull only where elemental Sn is a competing phase.", "r²SCAN can give a metal moments that are too large, or that the real one lacks, and can choose the wrong order."], "values": {"formation_energy_eV_per_atom": -0.541, "energy_above_hull_meV_per_atom": 0, "cohesive_energy_eV_per_atom": 4.45, "band_gap_eV": 0.0, "states_at_fermi_level_per_eV_per_atom": 0.51, "unenhanced_sommerfeld_coefficient_mJ_per_K2_per_mol_of_atoms": 1.2, "density_g_per_cm3": 6.18, "volume_Å3_per_atom": 21.14, "magnetic_order": "ferromagnetic", "kind_of_order_is_decided_in_this_method": true, "net_moment_μB_per_formula_unit": 2.46, "formation_energy_with_spin_orbit_eV_per_atom": -0.542, "band_gap_with_spin_orbit_eV": 0.0, "states_at_fermi_level_with_spin_orbit_per_eV_per_atom": 0.51, "dimensions_of_bonding": 3, "is_polar": false, "nearest_neighbours_Å": {"Ti–Sn": 2.72, "Sc–Sn": 2.9}, "neighbours": {"Sc": "7 Sn at 2.90 to 3.26 Å, 4 Ti at 3.42 to 3.55 Å and 1 Sc at 3.68 Å", "Ti1": "6 Sn (2 at 2.84, 2 at 2.88 and 2 at 2.91 Å), 4 Ti (2 at 3.24 and 2 at 3.25 Å) and 4 Sc (2 at 3.49 and 2 at 3.53 Å)", "Ti2": "6 Sn at 2.72 to 2.92 Å, 2 Ti at 3.24 and 3.25 Å and 2 Sc at 3.42 and 3.55 Å", "Sn1": "5 Ti at 2.72 to 2.89 Å, 3 Sc (1 at 2.90, 1 at 3.05 and 1 at 3.26 Å) and 1 Sn at 2.91 Å", "Sn2": "4 Ti at 2.74 to 2.92 Å, 4 Sc at 2.96 to 3.25 Å and 1 Sn at 3.06 Å"}, "lowest_mixture_of_other_formulas": [{"formula": "Ti6Sn5", "space_group": "P6_3/mmc", "share_of_atoms": 0.489, "formation_energy_eV_per_atom": -0.397, "structure_is_from": "the Materials Project"}, {"formula": "Sc3Ti2Sn3", "space_group": "P6_3/mcm", "share_of_atoms": 0.267, "formation_energy_eV_per_atom": -0.643, "structure_is_from": "our own calculations"}, {"formula": "ScSn", "space_group": "I4_1/amd", "share_of_atoms": 0.244, "formation_energy_eV_per_atom": -0.695, "structure_is_by_analogy": true}], "energy_above_that_mixture_meV_per_atom": -5}, "structure": {"cell": {"a": 7.47, "b": 7.46, "c": 7.308, "beta": 110.88}, "sites": [["Sc", "4e", 0.3132, 0.1727, 0.4505], ["Ti", "2a", 0, 0, 0], ["Ti", "4e", 0.2478, 0.6696, 0.2574], ["Sn", "4e", 0.0134, 0.1394, 0.6434], ["Sn", "4e", 0.4157, 0.5369, 0.6588]], "relaxed_in": "r²SCAN", "before_relaxation": {"source": "a guess, made by putting other elements into another crystal's structure, and relaxing or resizing it with learned potentials", "space_group": "P2_1/c", "cell": {"a": 7.437, "b": 7.452, "c": 7.284, "beta": 110.43}, "sites": [["Sc", "4e", 0.3167, 0.1708, 0.4516], ["Ti", "2a", 0, 0, 0], ["Ti", "4e", 0.2472, 0.6688, 0.2545], ["Sn", "4e", 0.0151, 0.1411, 0.645], ["Sn", "4e", 0.4135, 0.5368, 0.6567]]}}, "notes_on_the_results": {"notes": ["The relaxed crystal is itself among the listed phases, one built by analogy with a form of Sc₂Ti₃Ge₄."]}, "run_times": {"relaxation_and_ground_state": ["The learned potential PET-MAD, first guess at the structure, which DFT may not use (18 atoms): 10 s on 4 vCPUs (Intel Xeon).", "r²SCAN single point (18 atoms, 24 k-points, spin-polarised): 32 s on 4 vCPUs (AMD EPYC).", "r²SCAN single point, 15 runs: from 11 s (18 atoms, 128 k-points, light settings) to 3.9 min (36 atoms, 132 k-points, spin-polarised) on 16 vCPUs, summing to 17 min.", "r²SCAN relaxation, 2 runs (spin-polarised): 52 s (18 atoms, 5×5×5 k-mesh, 6 steps) and 2.9 min (36 atoms, 60 k-points, 4 steps) on 16 vCPUs (AMD EPYC).", "r²SCAN single point with band energies (18 atoms, 264 k-points, bands at 192 k-points, spin-polarised): 2.0 min on 16 vCPUs (AMD EPYC).", "r²SCAN single point with density of states (18 atoms, 48 k-points, 384-point k-mesh for the density of states, spin-polarised): 39 s on 16 vCPUs (AMD EPYC).", "r²SCAN+SOC single point with density of states (18 atoms, 48 k-points, 384-point k-mesh for the density of states): 2.4 min on 16 vCPUs (AMD EPYC).", "Together these used 7.0 vCPU-hours."]}}